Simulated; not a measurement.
{"formula": "MgHgCd2S4", "space_group": "I-42m", "property": "shifts of the vibrations at Γ with pressure", "method": {"name": "harmonic modes at Γ, from force constants by displacements in r²SCAN+rVV10, in cells with 2% less and more volume, with the shape and atoms relaxed", "program": "The DFT code, with our own scripts for the modes and their slopes", "known_error": "In our tests on 14 insulators without moments, half of 62 measured slopes, all under 10 cm⁻¹ per GPa, were met within 0.4, and nine in ten within 1.1."}, "notes": ["A Grüneisen parameter is −d ln ν/d ln V, and a slope is that times the frequency over the bulk modulus, both at zero pressure and 0 K.", "Under 50 cm⁻¹ neither a Grüneisen parameter nor a slope counts as a value, since a small error in the forces can change them much.", "In our tests, two codes' Grüneisen parameters differed by up to 0.15 for lines above 170 cm⁻¹, and mostly by up to 0.4 for those from 90 to 150, and none under 90 was compared. For a line near 90 cm⁻¹ that pressure softens fast, they were −5.9 and −4.4.", "Polar modes are taken at their transverse frequencies.", "The values leave out spin–orbit coupling.", "The remaining notes are on the crystal's structure and ground state.", "The gap in r²SCAN+rVV10 is typically 20 to 30% too narrow, by our tests."], "structure": {"cell": {"a": 5.8, "c": 11.644}, "sites": [["Mg", "2a", 0, 0, 0], ["Hg", "2b", 0, 0, 0.5], ["Cd", "4d", 0, 0.5, 0.25], ["S", "8i", 0.2409, 0.2409, 0.1227]], "relaxed_in": "r²SCAN+rVV10", "starting_structure": "a calculated one from the Alexandria database"}, "values": {"highest_mode_slope_cm-1_per_GPa": 10.8, "highest_mode_gruneisen_parameter": 1.9, "least_gruneisen_parameter_of_modes_from_50_cm-1": -1.1, "modes": [{"frequency_cm-1": 40, "symmetry": "E", "allowed_in": "Raman and infrared", "gruneisen_parameter": null, "slope_cm-1_per_GPa": null, "kinetic_energy_and_motion": "Hg 50%, Cd 40%"}, {"frequency_cm-1": 53, "symmetry": "B2", "allowed_in": "Raman and infrared", "gruneisen_parameter": -0.7, "slope_cm-1_per_GPa": -0.6, "kinetic_energy_and_motion": "Hg 58%, S 16%"}, {"frequency_cm-1": 61, "symmetry": "B1", "allowed_in": "Raman", "gruneisen_parameter": -1.1, "slope_cm-1_per_GPa": -1.1, "kinetic_energy_and_motion": "Cd 90%"}, {"frequency_cm-1": 87, "symmetry": "E", "allowed_in": "Raman and infrared", "gruneisen_parameter": -0.8, "slope_cm-1_per_GPa": -1.2, "kinetic_energy_and_motion": "Cd 72%, S 18%"}, {"frequency_cm-1": 162, "symmetry": "E", "allowed_in": "Raman and infrared", "gruneisen_parameter": 1.1, "slope_cm-1_per_GPa": 3.0, "kinetic_energy_and_motion": "S 39%, Cd 26%, Mg 22%"}, {"frequency_cm-1": 189, "symmetry": "B2", "allowed_in": "Raman and infrared", "gruneisen_parameter": 1.15, "slope_cm-1_per_GPa": 3.5, "kinetic_energy_and_motion": "Cd 45%, S 31%, Mg 21%; stretches Cd–S"}, {"frequency_cm-1": 238, "symmetry": "B2", "allowed_in": "Raman and infrared", "gruneisen_parameter": 1.32, "slope_cm-1_per_GPa": 5.1, "kinetic_energy_and_motion": "S 84%"}, {"frequency_cm-1": 247, "symmetry": "E", "allowed_in": "Raman and infrared", "gruneisen_parameter": 1.44, "slope_cm-1_per_GPa": 5.7, "kinetic_energy_and_motion": "S 77%; stretches Cd–S"}, {"frequency_cm-1": 268, "symmetry": "E", "allowed_in": "Raman and infrared", "gruneisen_parameter": 1.61, "slope_cm-1_per_GPa": 6.9, "kinetic_energy_and_motion": "S 89%; stretches Cd–S"}, {"frequency_cm-1": 271, "symmetry": "A1", "allowed_in": "Raman", "gruneisen_parameter": 1.41, "slope_cm-1_per_GPa": 6.2, "kinetic_energy_and_motion": "S 100%"}, {"frequency_cm-1": 278, "symmetry": "A2", "allowed_in": "neither Raman nor infrared", "gruneisen_parameter": 1.29, "slope_cm-1_per_GPa": 5.8, "kinetic_energy_and_motion": "S 100%; stretches Cd–S"}, {"frequency_cm-1": 291, "symmetry": "A1", "allowed_in": "Raman", "gruneisen_parameter": 1.33, "slope_cm-1_per_GPa": 6.2, "kinetic_energy_and_motion": "S 100%; stretches Cd–S"}, {"frequency_cm-1": 296, "symmetry": "B1", "allowed_in": "Raman", "gruneisen_parameter": 1.51, "slope_cm-1_per_GPa": 7.2, "kinetic_energy_and_motion": "S 90%; stretches Cd–S"}, {"frequency_cm-1": 340, "symmetry": "E", "allowed_in": "Raman and infrared", "gruneisen_parameter": 1.96, "slope_cm-1_per_GPa": 10.7, "kinetic_energy_and_motion": "Mg 54%, S 46%; stretches Mg–S"}, {"frequency_cm-1": 353, "symmetry": "B2", "allowed_in": "Raman and infrared", "gruneisen_parameter": 1.9, "slope_cm-1_per_GPa": 10.8, "kinetic_energy_and_motion": "Mg 54%, S 46%; stretches Mg–S"}], "bulk_modulus_GPa": 62, "percent_change_of_axes_for_1_percent_of_volume": {"a": 0.35, "c": 0.31}}, "ground_state": {"method": "r²SCAN+rVV10", "program": "dft", "energy_above_hull_meV_per_atom": 29, "magnetic_order": "none"}, "notes_on_the_results": {"notes": ["A separate calculation of its harmonic spectrum, by frozen waves, found no imaginary mode at its own wavevectors."]}, "run_times": {"this_property": ["r²SCAN+rVV10 relaxation in a fixed cell, 3 runs (8 atoms, 200 k-points): from 10 s (1 step) to 31 s (2 steps) on 4 vCPUs, summing to 54 s.", "r²SCAN+rVV10 relaxation in a fixed cell, 2 runs (8 atoms, 200 k-points): 8 s (2 steps) and 8 s (1 step) on 16 vCPUs (AMD EPYC).", "r²SCAN+rVV10 finite-difference Γ-point phonons with their ground state, 3 runs (8 atoms, 75 k-points): 29 to 32 s each on 16 vCPUs (AMD EPYC), summing to 90 s.", "Together these used 32 vCPU-minutes."]}}